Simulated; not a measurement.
{"formula": "FePd3", "space_group": "R-3m", "property": "electric field gradients and quadrupole couplings", "method": {"name": "r²SCAN", "program": "our DFT code", "known_error": "In our tests on 74 crystals, none a known magnet or with a U, 83 quadrupole couplings lay typically 10% from the measured ones, but small ones can be far off, and in four salts with nearly degenerate d orbitals Fe's Mössbauer splittings were mostly 1.6 to 3 times too large."}, "notes": ["The gradients are for atoms at rest. Vzz is the tensor's principal value of largest size. A coupling is the size of eQVzz/h, for the isotope's tabulated quadrupole moment Q (Stone, IAEA, INDC(NDS)-0833, 2021). A site's number counts its element's sites in the structure's order.", "The gradients are those of the magnetic state, whose order, uneven filling of the orbitals or slight distortion can give a site a gradient or an asymmetry that the structure's symmetry forbids. Where it makes a site's atoms differ, the largest is given. An NQR line leaves out the hyperfine field of that order, which would split it.", "The remaining notes are on the crystal's structure and ground state.", "r²SCAN puts the magnetic metals Cr, Fe and Co too low in energy beside many of their compounds, so one that has been made can seem unstable, most of all where that element is among its competing phases.", "r²SCAN can give a metal moments that are too large, or that the real one lacks, and can choose the wrong order."], "caution": "Some of these results are doubtful; see the notes after them.", "structure": {"cell": {"a": 2.755, "c": 26.262}, "sites": [["Fe", "3a", 0, 0, 0], ["Pd", "3b", 0, 0, 0.5], ["Pd", "6c", 0, 0, 0.2551]], "relaxed_in": "r²SCAN", "starting_structure": "a calculated one from the Alexandria database"}, "values": {"sites": {"Fe": {"Vzz_1e21_V_per_m2": -2.03, "asymmetry": 0.0}, "Pd1": {"Vzz_1e21_V_per_m2": -2.1, "asymmetry": 0.0, "Vzz_axis": "along c", "isotope": "105Pd", "quadrupole_coupling_size_MHz": 33.5, "highest_NQR_line_MHz": 10.1}, "Pd2": {"Vzz_1e21_V_per_m2": 5.83, "asymmetry": 0.0, "Vzz_axis": "along c", "isotope": "105Pd", "quadrupole_coupling_size_MHz": 93.1, "highest_NQR_line_MHz": 27.9}}}, "ground_state": {"method": "r²SCAN", "program": "our DFT code", "energy_above_hull_meV_per_atom": 64, "magnetic_order": "ferromagnetic"}, "notes_on_the_results": {"notes": ["By Löwdin's projections, Pd1's d orbitals hold 9.36 electrons, and dxy + dx²−y² − (dxz + dyz)/2 − dz² is −0.10, with z along the axis of Vzz; Pd2's d orbitals hold 9.33 electrons, and dxy + dx²−y² − (dxz + dyz)/2 − dz² is +0.08, with z along the axis of Vzz. These counts move charge from anions to cations, so they compare only between sites with like neighbours, and to about 0.03 electron. A positive imbalance makes Vzz more positive, but uneven p orbitals, which aren't counted, often outweigh it.", "The gradient at Pd1 and Pd2 is what is left of large parts that cancel. In our repeats of gradients over 0.3 × 10²¹ V/m² that passed our other checks, our DFT code's and VASP's sizes differed by over a quarter at 3 of 36 sites of Pd and 12 of 55 of Pt.", "At Fe, a coarser mesh of k-points may change the gradient by up to a quarter, or by 0.04 × 10²¹ V/m² where it is small.", "The remaining notes are on the crystal's structure and ground state.", "Another structure of this formula, one from the Materials Project in space group Pm-3m, lies 62 meV per atom below the crystal."]}, "run_times": {"this_property": ["Our DFT code, r²SCAN single point with electric field gradients, 2 runs (4 atoms, spin-polarised): 49 s (8,192 k-points) and 2.4 min (21,296 k-points) on 16 vCPUs (AMD EPYC).", "Our DFT code, r²SCAN single point (4 atoms, 3,456 k-points, spin-polarised): 72 s on 4 vCPUs (AMD EPYC).", "Together these used 55 vCPU-minutes."]}}